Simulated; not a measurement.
{"formula": "InO(OH)", "space_group": "Pmn2_1", "property": "second-order optical susceptibility", "method": {"name": "r²SCAN perturbation theory to third order, for the electrons at low frequency with the ions held", "program": "The DFT code, with our own scripts for the figures over directions", "known_error": "In our tests on 17 crystals with gaps over 1.5 eV in r²SCAN, a main entry was typically 15% from the one measured with infrared light and at worst 3 times it, in NaNO₂, and small entries were far rougher."}, "notes": ["The response has local fields but no excitons, and keeps r²SCAN's own gap, which is about 2.5 eV on its k-mesh, though a mesh can miss the band edges.", "d is half of χ⁽²⁾, in Voigt's notation with x, y and z along a, b and c. Symmetry, and Kleinman's at low frequency, gives the entries that aren't listed, and all change sign in the inverted crystal.", "A powder's d is Kurtz and Perry's root mean square over orientations, which ignores phase matching. The largest d is a size, without its sign.", "Miller's ratio is the powder's d over the cube of the mean linear susceptibility.", "The groups that contain hydrogen are held in one orientation here. In a real crystal such groups often turn or are disordered, which can average their share of the effect away.", "The remaining notes are on the crystal's structure and ground state.", "The gap in r²SCAN is typically 20 to 30% too narrow, by our tests."], "structure": {"cell": {"a": 3.294, "b": 4.604, "c": 5.294}, "sites": [["In", "2a", 0, 0.2261, 0], ["O", "2a", 0, 0.0217, 0.3614], ["O", "2a", 0, 0.4842, 0.6377], ["H", "2a", 0, 0.3065, 0.5227]], "relaxed_in": "r²SCAN", "starting_structure": "a measured one from the Crystallography Open Database"}, "values": {"powder_d_pm_per_V": 1.58, "largest_d_with_pump_and_harmonic_polarised_alike_pm_per_V": 2.48, "light_polarised_for_that_d": "at θ = 54° from z and φ = 0° from x", "d_pm_per_V": {"d31": 2.11, "d32": -1.56, "d33": 0.25}, "refractive_indices_for_light_polarised": {"along a": 1.969, "along b": 1.952, "along c": 1.965}, "miller_ratio_pm_per_V": 0.068}, "ground_state": {"method": "r²SCAN", "program": "dft", "energy_above_hull_meV_per_atom": 0, "magnetic_order": "none"}, "run_times": {"this_property": ["r²SCAN DFPT Raman tensors and χ⁽²⁾ with their ground state (8 atoms, 175 k-points, 420-point k-mesh for the density and further k-points of its own for the field's response): 54 s on 16 vCPUs (AMD EPYC)."]}}